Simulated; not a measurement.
{"formula": "Sc2GeTe4", "space_group": "C2/m", "property": "point defect", "of": {"defect": "Sc vacancy"}, "method": {"name": "HSE06 supercell at one k-point, with the atoms held where r²SCAN+rVV10 left them after a search in PBEsol, and corrected for its size", "program": "VASP 6.6.1, with our DFT code for the band gap and the permittivities, and pydefect 0.10.1 for the correction"}, "notes": ["Charges from +1 to −3 were calculated, in a supercell of 56 atoms whose images lie 11.0 Å apart. There, at one mean-value k-point, away from Γ, VASP relaxed 31 defect structures with PBEsol, and then, with r²SCAN+rVV10, the best at each charge that the defect held. A relaxation stops, often at its first step in the second functional, once it is predicted to gain under 4 meV more in the first or 8 meV in the second, and that gain is counted. One that runs out of steps may have up to 50 meV left. The size correction (after Kumagai and Oba) uses a static permittivity of 24 to 72 by axis.", "At a charge of −1 or above, the vacancy's holes can bond the anions around it in many ways. So further starting structures brought those anions together, or moved one towards the empty site. The most promising new structures, if any, were also relaxed in r²SCAN+rVV10, and count where it finds them clearly lower. A still lower one isn't ruled out.", "The remaining notes are on the crystal's structure and ground state.", "With spin–orbit coupling a gap in r²SCAN+rVV10 is usually too narrow, so it needn't be nearer the real one than the gap without."], "caution": "Some of these results are doubtful; see the notes after them.", "structure": {"cell": {"a": 15.418, "b": 4.139, "c": 7.21, "beta": 116.27}, "sites": [["Sc", "4i", 0.2596, 0, 0.2782], ["Ge", "2a", 0, 0, 0], ["Te", "4i", 0.1211, 0, 0.4554], ["Te", "4i", 0.3653, 0, 0.0242]], "relaxed_in": "r²SCAN+rVV10", "starting_structure": "a calculated one from the Alexandria database"}, "values": {"host_band_gap_eV": 0.8, "stable_charges": null, "transition_levels": [{"charges": "-1/-3", "above_valence_band_eV": null, "below_conduction_band_eV": null}]}, "ground_state": {"method": "r²SCAN+rVV10", "program": "our DFT code", "energy_above_hull_meV_per_atom": 52, "magnetic_order": "none"}, "notes_on_the_results": {"notes": ["VASP then ran HSE06 on four of the defect's structures and on the perfect cell, with the atoms held. Those are the states that were stable in r²SCAN or might become so, and the hybrid hasn't tested any other charge. The valence-band top is the perfect cell's highest level, moved by r²SCAN's step from its k-point to the true top, and the gap of 0.8 eV is HSE06's by our DFT code. These values leave out spin–orbit coupling, which narrows the ground state's gap by 0.12 eV.", "A carrier that is widely spread in r²SCAN isn't shown to be localised in the hybrid. In so small a cell its exchange with itself and the size correction then make its level too deep, so that isn't settled. In our tests such acceptors came out 0.15 to 0.35 eV deeper than measured.", "A charge of +1 isn't counted, since its last carriers are probably the band's own, which only so small a cell holds near the defect.", "As the Fermi level rises through the gap, the defect's charge seems to go from +1 to −1, then −3. (+1/−1) isn't settled, and came out 0.04 eV above the valence-band top and 0.76 eV below the conduction-band bottom. It takes more than one electron at once, but there the charge 0 lies 0.04 eV higher by a hydrogen-like estimate, so near that a negative U isn't shown. (−1/−3) isn't settled, and came out 0.09 eV above the valence-band top and 0.71 eV below the conduction-band bottom. It takes more than one electron at once, but there the charge −2 lies 0.05 eV higher by a hydrogen-like estimate, so near that a negative U isn't shown.", "Counting from the valence-band top, the study from r²SCAN+rVV10's energies, in the same gap, has (0/−1) shallow, under 0.01 eV from the valence-band top by a hydrogen-like model; (−1/−2) shallow, about 0.016 eV from the valence-band top by a hydrogen-like model; (−2/−3) shallow, about 0.036 eV from the valence-band top by a hydrogen-like model.", "At a charge of −3, its 6 nearest Te (at first 2.87 to 3.00 Å away) move by up to 0.3 Å outwards and 0.1 Å inwards. At a charge of −1, its 6 nearest Te (at first 2.87 to 3.00 Å away) move by up to 0.2 Å outwards and 0.7 Å inwards, and two Te have formed a bond of 2.84 Å. At a charge of +1, one Te atom nearby moves 2.3 Å, into the empty site, and then has 3 Te at 2.82 to 3.13 Å and 1 Sc at 3.27 Å.", "In HSE06 some of the charge is in a band at a charge of −2, so that state is left out.", "These further numbers aren't settled. A state at a charge of −2 isn't counted, since some of the charge is in a band. If it is counted, then by HSE06's own states, at +1, −1, −2 and −3, (−1/−2) lies 0.06 eV above the valence-band top, and (−2/−3) lies 0.12 eV above the valence-band top. The energy of so spread a hole depends on the cell. At its one k-point, the perfect crystal's highest filled level lies 0.21 eV below the valence-band top, and the hole gains up to 0.08 eV by exchange with itself.", "At a charge of +1 it has in effect become Te on Sc's site beside a vacancy of Te. No barrier to that change was calculated, so a plain vacancy may persist, with other levels. Only the nearest neighbours are listed, so longer bonds may be left out.", "The study in r²SCAN has these doubts, which the hybrid hasn't tested. With the Fermi level at the conduction-band bottom, Ge on Sc's site and a distant vacancy of Ge together cost 0.5 eV less, so there this vacancy may turn into such a pair.", "The remaining notes are on the crystal's structure and ground state.", "In r²SCAN+rVV10, a gap as narrow as this crystal's is often half the real one, or less."], "on_the_method": {"known_error": "This sort of defect wasn't checked systematically, but donors' levels deeper than 0.1 eV were 0.3 eV from measured ones on average, and anion vacancies' 0.5 eV."}}, "run_times": {"this_property": ["Our DFT code, r²SCAN single point, 2 runs (7 atoms): 8 s (48 k-points) and 14 s (200 k-points) on 4 vCPUs.", "Our DFT code, r²SCAN single point with band energies, 3 runs (7 atoms, 135 k-points): from 15 s (bands at 205 k-points) to 39 s (bands at 52 k-points) on 4 vCPUs, summing to 74 s.", "Our DFT code, HSE06 single point with band energies (7 atoms, 80 k-points, bands at 5 k-points): 1.9 min on 16 vCPUs (AMD EPYC).", "Our DFT code, r²SCAN single point with band energies (7 atoms, 108 k-points, bands at 4 k-points): 11 s on 4 vCPUs (AMD EPYC).", "Our DFT code, r²SCAN DFPT Γ-point phonons, permittivity and Born charges with their ground state (7 atoms, 135 k-points, 525-point k-mesh for the density and further k-points of its own for the field's response): 1.7 min on 16 vCPUs (Intel Xeon).", "pydefect, finite-size charge corrections, 37 runs: 2 to 3 s each on 4 vCPUs (AMD EPYC), summing to 90 s.", "Its runs, timed or not, include those on the perfect crystal, and the semilocal search for the defect's structures."]}}